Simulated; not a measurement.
{"title": "A matched pair for the selective deposition of Mo: MoCl₅, with Si(nPr)Cl₃ as the inhibitor, on Mo(110) and on Si₃N₄", "precursor": "MoCl₅ [molybdenum pentachloride]", "inhibitor": "Si(nPr)Cl₃ [trichloro(propyl)silane]", "co-reactant": "H₂ [hydrogen]", "series": ["Selective deposition: MoCl₅ [molybdenum pentachloride], after each inhibitor, on two surfaces. The first is bare Mo(110), and the second is amorphous Si₃N₄ with 4.3 NH₂ and 4.3 NH per nm²"], "method": "Plane-wave PAW DFT, on periodic slabs. Learned potentials quenched any glass and proposed the poses and paths, and r²SCAN+rVV10 refined the lowest, so it gives the structures, bond lengths and charges. The other functionals' energies are single points on those structures, with hybrids only where the slab has a gap. A lower pose or path may exist, and only a few sorts of first reaction were searched. On a layer those were up to three sorts at what is left of the surface, and one attack on the inhibitor.", "known_errors": "Such calculations failed our test of whether they predict a measured selectivity. A kinetic rule, which we fixed beforehand, turned their energies into a call of growth on one surface, on the other, or with no selectivity. It was right for 22 of 50 published cases (44%), where always saying “no selectivity” is right for 25. Of the 25 selective cases it got 6 and had 3 backwards, and it called 9 of the other 25 selective. Where all the functionals agreed it was right for 19 of 38. On 24 further cases it got 11, as does that same guess. This tests the slabs, the energies and that rule together, and says nothing of any one energy's accuracy. The simpler comparisons of rates that are given here weren't tested themselves, and neither they nor the methods' agreement should be read as a forecast of whether or where a film grows. Each surface is one small, ideal patch, which is taken to stay as it is. A rate is that of the most reactive site that was found, however scarce, so a face with few such sites can seem as reactive as one with many. Steps, grain boundaries, dirt, later reactions, the precursor's decomposition in the gas and the growth of nuclei are left out, so a ratio of first steps' rates isn't a film's selectivity. This method's transition states missed our check against measurements: r²SCAN+rVV10 put 18 of 19, mostly of small molecules on silicon and metals, lower against the gas than experiments do, and was off by 0.38 eV on average (76% of their mean size, or 3.7 decades in a rate at 250 °C), and rev-vdW-DF2 by 0.30 eV (59%). A second check judged r²SCAN+rVV10's mean errors by pass marks that we fixed beforehand. Its measurements are mostly of small molecules, and its desorptions mostly of weakly bound ones, near 200 K. The 55 free-energy barriers to desorption from metals were 22% off, mostly too high, which passes, but is no better than guessing one value for all (rev-vdW-DF2 was 30% off, mostly too low, and misses). Without Au and Ag r²SCAN+rVV10's error is 32%, which would miss. The 31 on bare oxides and graphite were 18% off, which passes (rev-vdW-DF2 was 29% off, and misses). The 20 prefactors of desorption were 1.5 decades off, mostly too high, which only just passes, but is no better than guessing one value for all. The 16 free-energy barriers to a first reaction on metals were 26% off, mostly too low, which misses (rev-vdW-DF2 was 26% off, mostly too low, and misses). The 14 free-energy barriers to a layer's decomposition on metals were 51% off, mostly too high, which misses, and is no better than guessing one value for all (rev-vdW-DF2 was 50% off, and misses). The worst was four times too high, in a perfect layer that left its fragments no free site, and 3 more layers gave no value. The 10 chances that a precursor reacts at a collision were 4.2 decades off, too high in 8, which misses, and is no better than guessing one value for all (rev-vdW-DF2 was 4.0 decades off, too high in 8, and misses). About half of those references are our estimates from the dose that saturates a face, whereas the calculation is for its best site. The 12 chances that H₂ or CH₄ reacts at a collision with a metal were 1.6 decades off, too high in 12, which passes (rev-vdW-DF2 was 1.0 decades off, too high in 10, and passes). The 43 full layers' densities were 27% off, which misses. On metals the outcome was right for 42 of 43 molecules that react on heating, and 18 of 27 that leave whole, which misses. Another 5 of its slowest cases hadn't ended. No rate was checked for a precursor of Mo, Ru or Hf, on a native oxide, or for any precursor on a layer. The Si₃N₄ slab isn't in its lowest form. The values here count from the slab as it was prepared, unless they say otherwise.", "definitions": "Energies are electronic ones, in eV, with no zero-point term. A binding energy, a top and a reaction energy count from the surface and the molecule apart, and are negative where they lie lower. A reaction's top is its highest saddle, or what stands in for one, and its products may lie higher still. Its barrier is that top above the whole molecule's bound state, as it's given. No barrier was searched between that state and the gas or a path's start, so the desorption barrier is taken as the binding's size. A reaction's values are those of the site where its path was followed, and its product may lie lower at another. A table of the fastest reaction's rates takes each method's own fastest at each temperature. But on a layer each reaction's way in from the gas was followed too, and gives the top where it's the harder step. A layer's loss counts from the intact layer, with any co-reactant apart. It's that of one of the better-held molecules, so a weaker one may go sooner, and the last ones later. A method that has no value for it is given r²SCAN+rVV10's in the fates. Those and the uptakes are a freshly dosed layer's, before any co-reactant. A star marks what is bound to the surface, and ·H a molecule or ligand that has taken up a hydrogen.", "rates": {"about": "Rates are by transition-state theory, from each named method's energies on r²SCAN+rVV10's structures, with a value for each temperature. The spread is the range of the methods' logarithms. rev-vdW-DF2 and optB88-vdW are close kin, so their agreement shows little. Gases are ideal, with their translation, rigid rotation, symmetry number and spin. Calculated vibrations are r²SCAN+rVV10's harmonic ones, of the whole molecule and of the surface's light atoms that it engages. A small imaginary one counts as real, and any under 50 cm⁻¹ is raised to that. Vibrations from the clean face are r²SCAN+rVV10's harmonic ones for the same sort of state without the inhibitor, so they leave out any entropy that crowding takes. Estimated vibrations come from a rule of ours, which turns a gas's rigid motions into soft vibrations and is fitted to calculated ones, so their prefactors are only typical ones. On 919 calculated states, most of them outside that fit, it misses the free energy's thermal part by 12% on average (about 13-fold in a rate at 280 °C), and by far more with bulky ligands, so it's shifted to match a like calculated state where there is one. Every site is taken to cover 0.2 nm², to match the calculated one, to ignore its neighbours and to trap each molecule that strikes it while it's empty. Desorption follows from that by detailed balance. “At once” marks a constant over kT/h, about 10¹³ s⁻¹, where this theory fails and no spread is given. A reaction's rate is how fast an unreacted site is converted for good, if that were its only reaction. A product can fall back until its by-product leaves, or until a further step uses it up, which is assumed to take a second. Only the time that a site spends unreacted is counted, so a rate can exceed that step's. A reaction with no barrier, whose product lies below the bound molecule, is taken straight from the gas, with no wait as that molecule, so its rate is an upper limit. A layer's group that leaves as a molecule counts as lost only once it's in the gas. The rate includes the wait for a molecule, so it can't exceed the collisions, and methods that all reach that limit may still differ on the barrier. Tunnelling, other conformers and a weakly bound molecule's free gliding are left out, so the spread isn't the whole error. These are single steps on an ideal face, and not rates of growth.", "celsius": [250, 400, 550], "pressures_Pa": {"inhibitor": 100, "co-reactant": 100}}, "surfaces": {"Mo(110)": {"is": "bare Mo(110)", "work_function_eV": {"r²SCAN+rVV10": 4.74}}, "Si₃N₄": {"is": "amorphous Si₃N₄ with 4.3 NH₂ and 4.3 NH per nm²", "note": "This is one patch of 1.2 nm² of one glass, whose sites differ from each other and from other patches'. Its top has tetrahedra that share an edge, which may be unusually reactive.", "slab's_band_edges_from_the_vacuum_eV": {"r²SCAN+rVV10": {"highest_filled": -4.53, "lowest_empty": -0.76}, "HSE06-D3(BJ)": {"highest_filled": -5.15, "lowest_empty": -0.75}}}}, "precursor_on_the_clean_surfaces": {"Mo(110)": {"doubts": ["Some of these results are doubtful; see the notes after them."], "whole_molecule": {"held_by": "4 bonds between its Mo and the face's Mo and 8 bonds between its Cl and the face's Mo", "shortest_distances_Å": {"its Mo to the face's Mo": 2.58, "its Cl to the face's Mo": 2.41}, "its_most_stretched_bond": "Mo–Cl, by 16%", "bader_charge_of_the_bound_molecule_e": -1.8, "binding_energy_eV": {"r²SCAN+rVV10": -6.78, "rev-vdW-DF2": -6.31, "optB88-vdW": -6.23, "spread": "0.55 eV (8%)"}, "vibrations": "calculated", "desorption": {"log10_prefactor_per_second_at_400_C": 17.4, "log10_rate_constant_per_second": {"r²SCAN+rVV10": [-46.6, -32.3, -23.3], "rev-vdW-DF2": [-42.0, -28.8, -20.4], "optB88-vdW": [-41.3, -28.2, -19.9], "spread": [5.3, 4.1, 3.4]}}}, "fastest_reaction_by_r²SCAN+rVV10_at_400_C": {"equation": "MoCl₅ → MoCl₄* + Cl*", "doubts": ["Some of these results are doubtful; see the notes after them."], "sort": "scission of its Mo–Cl bond", "bader_charge_of_the_gas's_atoms_at_its_end_e": -2.19, "reaction_energy_eV": {"r²SCAN+rVV10": -7.56, "rev-vdW-DF2": -6.98, "optB88-vdW": -6.85, "spread": "0.71 eV (9%)"}, "vibrations": "calculated", "notes_on_the_results": {"doubts": ["No barrier was found on the path to its product, so its rate is an upper limit."]}}, "notes_on_the_results": {"doubts": ["The search for poses also met a reacted state (MoCl₅ → MoCl₃* + Cl* + Cl*) at about -7.7 eV in r²SCAN+rVV10, below the bound molecule and every product on the surface that is given. No path to it is given, so the molecule may be held more firmly than these values and rates suggest."]}}, "Si₃N₄": {"doubts": ["Some of these results are doubtful; see the notes after them."], "whole_molecule": {"held_by": "1 bond between its Mo and the face's N and 2 hydrogen bonds between its Cl and the face's H", "shortest_distances_Å": {"its Mo to the face's N": 1.88, "its Cl to the face's H": 2.08}, "its_most_stretched_bond": "Mo–Cl, by 10%", "bader_charge_of_the_bound_molecule_e": -0.68, "binding_energy_eV": {"r²SCAN+rVV10": -2.49, "rev-vdW-DF2": -2.27, "optB88-vdW": -2.47, "HSE06-D3(BJ)": -2.83, "spread": "0.56 eV (22%)"}, "vibrations": "calculated", "desorption": {"log10_prefactor_per_second_at_400_C": 18.3, "log10_rate_constant_per_second": {"r²SCAN+rVV10": [-4.3, 0.8, 3.9], "rev-vdW-DF2": [-2.2, 2.4, 5.2], "optB88-vdW": [-4.1, 0.9, 4.1], "HSE06-D3(BJ)": [-7.5, -1.8, 1.9], "spread": [5.3, 4.2, 3.3]}}}, "fastest_reaction_by_r²SCAN+rVV10_at_400_C": {"equation": "N–H* + MoCl₅ → N–MoCl₄* + HCl", "sort": "exchange of its Cl with the face's N–H", "lengths_at_its_top_Å": {"N–H, parting": 3.25, "Mo–Cl, parting": 3.53, "Mo–N, forming": 1.92}, "vibrations": "calculated", "log10_prefactor_per_second_at_400_C": 12.4, "notes_on_the_results": {"doubts": ["At its path's end the HCl has given its proton to another atom, so its desorption energy includes its forming again."]}}, "other_reactions": [{"equation": "MoCl₅ → MoCl₅*, with new covalent bonds", "r²SCAN+rVV10": {"reaction_energy_eV": -1.59}, "notes_on_the_results": {"doubts": ["At 400 °C its product mostly falls back."]}}], "notes_on_the_results": {"doubts": ["One of the face's protons moved to, or well towards, another atom under the bound molecule. The binding includes that, and no barrier to it was searched for."]}}}, "inhibitor_on_the_clean_surfaces": {"Mo(110)": {"whole_molecule": {"held_by": "2 bonds between its Cl and the face's Mo", "shortest_distances_Å": {"its Cl to the face's Mo": 2.7}, "bader_charge_of_the_bound_molecule_e": -0.15, "binding_energy_eV": {"r²SCAN+rVV10": -1.02, "rev-vdW-DF2": -0.88, "optB88-vdW": -0.97, "spread": "0.14 eV (14%)"}, "vibrations": "calculated", "desorption": {"log10_prefactor_per_second_at_400_C": 17.3, "log10_rate_constant_per_second": {"r²SCAN+rVV10": [8.5, 10.5, 11.7], "rev-vdW-DF2": [9.8, 11.5, 12.6], "optB88-vdW": [8.9, 10.8, 12.0], "spread": [1.3, 1.0, 0.9]}}}, "fastest_reaction_by_r²SCAN+rVV10_at_400_C": {"equation": "Si(nPr)Cl₃ → SiC₃H₇* + Cl* + Cl* + Cl*, in which further bonds part too", "doubts": ["Some of these results are doubtful; see the notes after them."], "sort": "scission of its Si–Cl bond", "bader_charge_of_the_gas's_atoms_at_its_end_e": -2.17, "reaction_energy_eV": {"r²SCAN+rVV10": -5.92, "rev-vdW-DF2": -5.42, "optB88-vdW": -5.31, "spread": "0.61 eV (10%)"}, "vibrations": "calculated", "notes_on_the_results": {"doubts": ["No barrier was found on the path to its product, so its rate is an upper limit.", "Bonds other than its own changed too, and the energies include that.", "Its reaction energy is that of a lower form of the product, to which no way was calculated."]}}}, "Si₃N₄": {"whole_molecule": {"held_by": "no bond or hydrogen bond, going by distances", "shortest_distances_Å": {"its Cl to the face's H": 2.68}, "bader_charge_of_the_bound_molecule_e": -0.02, "binding_energy_eV": {"r²SCAN+rVV10": -0.68, "rev-vdW-DF2": -0.61, "optB88-vdW": -0.82, "ωB97M-V": -0.75}, "vibrations": "calculated", "desorption": {"log10_rate_constant_per_second": {"r²SCAN+rVV10": [12.0, "at once", "at once"], "rev-vdW-DF2": [12.6, "at once", "at once"], "optB88-vdW": [10.6, 12.1, 13.0], "HSE06-D3(BJ)": [10.4, 12.0, 12.9], "ωB97M-V": [11.2, 12.6, "at once"], "spread": [2.2, null, null]}}}, "fastest_reaction_by_r²SCAN+rVV10_at_400_C": {"equation": "N–H* + Si(nPr)Cl₃ → N–Si(nPr)Cl₂* + HCl", "sort": "exchange of its Cl with the face's N–H", "lengths_at_its_top_Å": {"N–H, parting": 1.02, "Si–Cl, parting": 2.15, "Si–N, forming": 2.12}, "vibrations": "calculated", "log10_prefactor_per_second_at_400_C": 10.5}}}, "inhibitor_layers": {"Mo(110)": {"form": "a layer of SiC₃H₇ and Cl from Si(nPr)Cl₃, held by Si–Mo bonds (Si(nPr)Cl₃ → SiC₃H₇* + 3 Cl*)", "doubts": ["Some of these results are doubtful; see the notes after them."], "molecules_in_the_cell": 3, "molecules_per_nm2": 2.0, "height_Å": 6.2, "bonds_to_the_face_of_its_largest_fragment": {"Si–Mo": {"for_each_molecule": 4.0, "mean_Å": 2.6}}, "share_of_the_face_hidden_from_above": 0.9, "widest_opening_with_one_missing_Å": 4.1, "energy_of_adding_the_first_eV": {"r²SCAN+rVV10": -6.06, "rev-vdW-DF2": -5.64, "optB88-vdW": -5.54, "spread": "0.52 eV (9%)"}, "loss_by_heat": {"equation": "C₃H₇Si* → C₃H₇* + Si*", "doubts": ["Some of these results are doubtful; see the notes after them."], "reaction_energy_eV": {"r²SCAN+rVV10": 1.54, "rev-vdW-DF2": 1.33, "optB88-vdW": 1.38, "spread": "0.21 eV (14%)"}, "vibrations": "calculated and estimated", "log10_rate_of_crossing_its_top_per_molecule_per_second": {"r²SCAN+rVV10": [-6.0, -1.7, 1.1], "rev-vdW-DF2": [-3.6, 0.2, 2.6], "optB88-vdW": [-4.0, -0.1, 2.4], "spread": [2.4, 1.9]}, "notes_on_the_results": {"doubts": ["By r²SCAN+rVV10 at 400 °C its product mostly falls back, so its rate of crossing is an upper limit on its decomposing by this path.", "In C₃H₇Si* → C₃H₇* + Si* nothing was followed to the gas. Its products lie where the path ended, which may be far above their lowest places. So the molecule may decompose nearly as fast as it crosses that top."]}}, "notes_on_the_results": {"doubts": ["A lone molecule's first product reacted further as DFT relaxed it, and the layer is of what it became. In a crowded layer that might not happen."]}}, "Si₃N₄": {"form": "a layer of SiC₃H₇Cl₂ from Si(nPr)Cl₃, held by Si–N bonds, in place of some of the face's H (Si(nPr)Cl₃ + H* → SiC₃H₇Cl₂* + HCl)", "doubts": ["Some of these results are doubtful; see the notes after them."], "molecules_in_the_cell": 3, "molecules_per_nm2": 2.6, "height_Å": 5.2, "bonds_to_the_face": {"Si–N": {"for_each_molecule": 1.0, "mean_Å": 1.69}}, "share_of_the_face_hidden_from_above": 0.86, "widest_opening_from_above_Å": 2.5, "widest_opening_with_one_missing_Å": 4.0, "face's_protons_left_in_the_cell": {"N–H": 12}, "energy_of_adding_the_first_eV": {"r²SCAN+rVV10": -0.54, "rev-vdW-DF2": -0.52, "optB88-vdW": -0.7, "HSE06-D3(BJ)": -0.77, "ωB97M-V": -0.68, "spread": "0.25 eV (46%)"}, "loss_by_heat": {"equation": "C₃H₈Cl₂NSi* + H* → C₃H₉Cl₂NSi", "doubts": ["Some of these results are doubtful; see the notes after them."], "reaction_energy_with_the_by_product_in_the_gas_eV": {"r²SCAN+rVV10": 3.14, "rev-vdW-DF2": 2.82, "HSE06-D3(BJ)": 3.37, "ωB97M-V": 3.46}, "vibrations": "calculated", "log10_rate_per_molecule_per_second": {"r²SCAN+rVV10": [-13.1, -7.1, -3.4], "rev-vdW-DF2": [-11.4, -5.8, -2.3], "optB88-vdW": [-12.2, -6.4, -2.8], "HSE06-D3(BJ)": [-13.0, -7.1, -3.3], "ωB97M-V": [-14.1, -7.9, -4.0], "spread": [2.7, 2.1, 1.7]}, "notes_on_the_results": {"doubts": ["The layer is crowded, in that its weakest molecule gains 0.6 eV less than a lone one in r²SCAN+rVV10. Any one molecule's loss can relieve that, so a fast loss may only thin the layer."]}}, "loss_by_H₂": {"equation": "C₃H₇Cl₂Si* + H₂ → C₃H₈Cl₂Si + H*", "doubts": ["Some of these results are doubtful; see the notes after them."], "reaction_energy_with_the_by_product_in_the_gas_eV": {"r²SCAN+rVV10": 1.14, "rev-vdW-DF2": 1.07, "optB88-vdW": 1.37, "HSE06-D3(BJ)": 1.24, "ωB97M-V": 1.33, "spread": "0.30 eV (26%)"}, "vibrations": "calculated", "log10_rate_per_molecule_per_second": {"r²SCAN+rVV10": [-16.1, -11.7, -9.0], "rev-vdW-DF2": [-15.8, -11.6, -8.8], "optB88-vdW": [-16.5, -12.1, -9.3], "HSE06-D3(BJ)": [-15.9, -11.6, -8.9], "ωB97M-V": [-17.7, -13.0]}, "notes_on_the_results": {"doubts": ["A stretch of its way has no located saddle, and a higher one may lie there.", "The layer is crowded, in that its weakest molecule gains 0.6 eV less than a lone one in r²SCAN+rVV10. Any one molecule's loss can relieve that, so a fast loss may only thin the layer."]}}, "notes_on_the_results": {"doubts": ["Its first molecule's energy is -0.54 eV in r²SCAN+rVV10, where the separate calculation of its reactions on the clean face gave -0.04, at another site or in another pose or cell."]}}}, "precursor_on_a_full_layer": {"Mo(110)": {"note": "These take the layer as given, though r²SCAN+rVV10 doesn't show it to stay at 550 °C.", "cell": "1.54 nm², with 130 atoms in the slab and its layer, 2×2 k-points and a cutoff of 510 eV", "doubts": ["Some of these results are doubtful; see the notes after them."], "not_searched": ["The products of scission of its Mo–Cl bond didn't keep their bonds as DFT relaxed them."], "whole_molecule": {"held_by": "bonding of its Cl to the face's Mo and bonding of its Mo to an inhibitor's Cl", "shortest_distances_Å": {"its Cl to the face's Mo": 2.47}, "height_of_its_Mo_above_the_undisturbed_layer's_highest_heavy_atom_Å": -2.2, "bader_charge_of_the_bound_molecule_e": -1.33, "binding_energy_eV": {"r²SCAN+rVV10": -2.34, "rev-vdW-DF2": -1.73, "optB88-vdW": -1.85, "spread": "0.61 eV (26%)"}, "vibrations": "estimated", "desorption": {"log10_prefactor_per_second_at_400_C": 18.1, "log10_rate_constant_per_second": {"r²SCAN+rVV10": [4.6], "rev-vdW-DF2": [2.7, 6.2, 8.3], "optB88-vdW": [5.2, 7.5]}}}, "fastest_reaction_by_r²SCAN+rVV10_at_400_C": {"doubts": ["Some of these results are doubtful; see the notes after them."], "sort": "an attack across the Si–Mo bond that anchors the inhibitor", "lengths_at_its_top_Å": {"Si–Mo, parting": 2.5, "Si–Cl, forming": 2.97}, "reaction_energy_with_the_by_product_in_the_gas_eV": {"r²SCAN+rVV10": 0.31, "rev-vdW-DF2": 0.2, "optB88-vdW": 0.21, "spread": "0.11 eV (35%)"}, "desorption_barrier_of_the_by_product_eV": {"r²SCAN+rVV10": 2.11, "rev-vdW-DF2": 1.82, "optB88-vdW": 1.87, "spread": "0.29 eV (14%)"}, "vibrations": "estimated", "log10_prefactor_per_second_at_400_C": 13.2, "notes_on_the_results": {"doubts": ["A constrained structure stands in for its transition state, so its rate is rough.", "Its top is a structure with its reacting bonds held near the proposed lengths, since DFT's own scan from there met no smooth crest (a tenth of such scans rose by over 0.2 eV and then fell).", "Its own way in had a hump, which isn't counted, since in the learned potential another pose gets to the face more easily. No path between the two was searched.", "Other bonds changed too, or an inhibitor was pushed up, and the energies include that."]}}, "notes_on_the_results": {"doubts": ["The search moved inhibitors by up to 2.0 Å across the face, and the energies include that. No barrier to those moves was calculated, so the layer may block more than this shows."]}}, "Si₃N₄": {"not_searched": ["The clean face's reaction MoCl₅ → MoCl₅*, with new covalent bonds wasn't searched here."], "whole_molecule": {"held_by": "no bond or hydrogen bond, going by distances", "shortest_distances_Å": {"its Mo to an inhibitor's Cl": 3.88}, "height_of_its_Mo_above_the_undisturbed_layer's_highest_heavy_atom_Å": 0.2, "bader_charge_of_the_bound_molecule_e": -0.25, "binding_energy_eV": {"r²SCAN+rVV10": -0.76, "rev-vdW-DF2": -0.67, "optB88-vdW": -0.95, "HSE06-D3(BJ)": -0.71, "spread": "0.28 eV (37%)"}, "vibrations": "estimated", "desorption": {"log10_prefactor_per_second_at_400_C": 16.5, "log10_rate_constant_per_second": {"r²SCAN+rVV10": [10.6, 11.9, 12.8], "rev-vdW-DF2": [11.4, 12.6, "at once"], "optB88-vdW": [8.7, 10.5, 11.6], "HSE06-D3(BJ)": [11.1, 12.3, 13.1], "spread": [2.7, 2.1, null]}}}}}, "precursor_on_a_layer_with_one_molecule_missing": {"Mo(110)": {"note": "These take the layer as given, though r²SCAN+rVV10 doesn't show it to stay at 550 °C.", "cell": "1.54 nm², with 116 atoms in the slab and its layer, 2×2 k-points and a cutoff of 510 eV", "doubts": ["Some of these results are doubtful; see the notes after them."], "not_searched": ["No further reaction was searched, since in the learned potential the precursor reacts freely with the face itself."], "whole_molecule": {"held_by": "bonding of its Mo to the face's Mo and bonding of its Cl to the face's Mo", "shortest_distances_Å": {"its Cl to the face's Mo": 2.47, "its Mo to the face's Mo": 2.59}, "height_of_its_Mo_above_the_undisturbed_layer's_highest_heavy_atom_Å": -2.0, "bader_charge_of_the_bound_molecule_e": -1.8, "binding_energy_eV": {"r²SCAN+rVV10": -5.5, "rev-vdW-DF2": -5.0, "optB88-vdW": -4.82, "spread": "0.68 eV (12%)"}, "vibrations": "estimated", "desorption": {"log10_prefactor_per_second_at_400_C": 18.1, "log10_rate_constant_per_second": {"r²SCAN+rVV10": [-33.6, -22.1, -14.8], "rev-vdW-DF2": [-28.8, -18.3, -11.7], "optB88-vdW": [-27.1, -17.0, -10.6], "spread": [6.5, 5.1, 4.2]}}}, "fastest_reaction_by_r²SCAN+rVV10_at_400_C": {"equation": "MoCl₅ → its products* (Mo–Cl parted)", "doubts": ["Some of these results are doubtful; see the notes after them."], "sort": "the reaction of a pose as DFT relaxed it", "reaction_energy_eV": {"r²SCAN+rVV10": -5.91, "rev-vdW-DF2": -5.4, "optB88-vdW": -5.33, "spread": "0.58 eV (10%)"}, "vibrations": "estimated", "notes_on_the_results": {"doubts": ["No barrier was found on the path to its product, so its rate is an upper limit.", "That nothing hinders its way from the gas is the learned potential's finding alone.", "The search met a form of the layer that lies 0.29 eV below the one that it was given, and its energies count from that.", "The search moved inhibitors by up to 2.6 Å across the face, and the energies include that. No barrier to those moves was calculated, so the layer may block more than this shows."]}}, "other_reactions": [{"equation": "MoCl₅ → MoCl₄* + Cl*", "doubts": ["Some of these results are doubtful; see the notes after them."], "r²SCAN+rVV10": {"reaction_energy_eV": -5.78}, "notes_on_the_results": {"doubts": ["At 400 °C its product mostly falls back.", "Its saddle wasn't followed down to the reactants and the products.", "The search met a form of the layer that lies 0.29 eV below the one that it was given, and its energies count from that.", "The search moved inhibitors by up to 4.4 Å across the face, and the energies include that. No barrier to those moves was calculated, so the layer may block more than this shows."]}}], "notes_on_the_results": {"doubts": ["The search met a form of the layer that lies 0.29 eV below the one that it was given, and its energies count from that.", "The search moved inhibitors by up to 2.4 Å across the face, and the energies include that. No barrier to those moves was calculated, so the layer may block more than this shows."]}}, "Si₃N₄": {"not_searched": ["The clean face's reaction MoCl₅ → MoCl₅*, with new covalent bonds wasn't searched here."], "whole_molecule": {"held_by": "bonding of its Mo to the face's N and hydrogen bonding of its Cl to the face's H", "shortest_distances_Å": {"its Cl to the face's H": 2.32, "its Mo to the face's N": 2.3}, "bader_charge_of_the_bound_molecule_e": -0.22, "binding_energy_eV": {"r²SCAN+rVV10": -0.76, "rev-vdW-DF2": -0.54, "optB88-vdW": -0.82, "HSE06-D3(BJ)": -0.99, "spread": "0.45 eV (59%)"}, "vibrations": "estimated", "desorption": {"log10_rate_constant_per_second": {"r²SCAN+rVV10": [12.2, "at once", "at once"], "rev-vdW-DF2": ["at once", "at once", "at once"], "optB88-vdW": [11.7, "at once", "at once"], "HSE06-D3(BJ)": [12.0, "at once"]}}}}}, "comparison": {"about": "These are calculated steps on ideal slabs, and no forecast of whether or where a film grows, even where the methods agree. A rule that we built on such steps called 22 of 50 published cases of selective deposition rightly (44%), where always saying “no selectivity” gets 25. What follows comes from the same states as the rates above. The precursor's uptake is how often an empty site gains it for at least a second. Where the bound molecule stays that long, every collision is assumed to count, less any that a calculated saddle before that state turns back. Otherwise it's the collisions times the chance of its likeliest reaction that leaves its central atom there. It has a range where a product can fall back or carry that atom off, or where the whole molecule, if it ignored its neighbours, would fill most sites but leaves within a second, as the further step that uses that state up takes a second or no time. Where r²SCAN+rVV10 has a by-product leave within that second, its calculated exit is the further step, and gives no range. By our own criterion the inhibitor stays where a lone molecule takes the layer's form within 100 s at 100 Pa, and then can't return to the gas within a second. A form that loses an H to a metal, or an acidic one to a bare metallic nitride's N or a metal's adsorbed O (whose hop to the metal is assumed), stays instead unless it's over 0.2 eV uphill in free energy, with that H adsorbed or gone as H₂ at 0.1 Pa, and always where we lack the H's energy. The layer is then taken to be complete, unless heat removes one of its molecules, or takes one over the top of a scission on a metal (other than a β hydrogen's), within a second, which may only thin it, and the precursor then has no rate. Nor has it where a form that wouldn't last crosses such a top, or loses one of two fragments other than H, sooner than it returns to the gas. Otherwise, where no form stays the surface is taken to be clean, though a few molecules may still break there, and where only another form does, whose layer wasn't calculated, the precursor has no rate. A layer is full by our own cut-off on what a further molecule gains, and a missing molecule's site is as it was before the inhibitor came. Further bonds, cross-links and reactions of a molecule's leftover ligands are left out, and only a few sorts of loss were searched. A form that has given off a by-product is assumed not to return, though on a hydroxylated oxide it might, by taking a neighbouring OH's proton.", "the_inhibitor's_fate": {"Mo(110)": {"r²SCAN+rVV10": ["stays as fragments", "stays as fragments", "thins or decomposes"], "rev-vdW-DF2": ["stays as fragments", "thins or decomposes", "thins or decomposes"], "optB88-vdW": ["stays as fragments", "stays as fragments", "thins or decomposes"]}, "Si₃N₄": {"r²SCAN+rVV10": ["stays", "stays", "stays"], "rev-vdW-DF2": ["stays", "stays", "stays"], "optB88-vdW": ["stays", "stays", "stays"], "HSE06-D3(BJ)": ["stays", "stays", "stays"], "ωB97M-V": ["stays", "stays", "stays"]}}, "log10_of_the_precursor's_uptake_on_Mo(110)_over_that_on_Si₃N₄": {"without the inhibitor": {"r²SCAN+rVV10": [0.0, 0.1, 0.5], "rev-vdW-DF2": [0.0, 0.5, "0.4 to 1.4"], "optB88-vdW": [0.0, 0.0]}}, "at_400_C": {"the inhibitor": "By r²SCAN+rVV10, on Mo(110) the inhibitor stays as fragments, and on Si₃N₄ it stays. On Mo(110) heat breaks up a better-held molecule of the layer in very roughly 10^2 s (C₃H₇Si* → C₃H₇* + Si*, +1.5 eV), though its fragments lie so high, where its path ended, that they would nearly always rejoin. What that leaves can differ from the calculated gap. On Mo(110) the layer is of what a lone molecule went on to become (Si(nPr)Cl₃ → SiC₃H₇* + 3 Cl*) after scission of its Si–Cl bond, which might not happen in a crowd. On Mo(110) no rate is given for the layer's loss by H₂. On Si₃N₄ each of its molecules keeps a reactive group on its Si, whose further reactions are left out. By rev-vdW-DF2, on Mo(110) it thins or decomposes. The film's own surface is like Mo(110), so in this model further doses of the inhibitor would fare on the film as they do there.", "without the inhibitor": "By r²SCAN+rVV10, on Mo(110) the precursor binds by 6.8 eV and stays, and is assumed to be taken up at every collision, which is an upper limit, as any barrier on its way in is left out. On Si₃N₄ the precursor is taken up by reacting (N–H* + MoCl₅ → N–MoCl₄* + HCl), at about 10^4 s⁻¹. On Si₃N₄ that uptake is an empty site's, but most sites hold the whole molecule, and so react at about 10^2 s⁻¹. Its calculated uptake is within tenfold on the two by all 3 methods. It's over 1 s⁻¹ on both by all 3 methods."}}, "run_times": {"about": "Measured hours of all the calculations that this pair draws on, most of which other records share. A card is a GPU.", "programs": ["dft", "dft", "PET-MAD-S 1.6.0", "simple-dftd3 1.7"], "r²SCAN+rVV10": {"core_hours": 1170.84}, "rev-vdW-DF2": {"core_hours": 107.66}, "optB88-vdW": {"core_hours": 122.32}, "HSE06-D3(BJ)": {"core_hours": 39.74, "card_hours": 0.12}, "ωB97M-V": {"core_hours": 49.79, "card_hours": 0.13}, "searches, and other runs": {"core_hours": 413.97, "card_hours": 0.2}}}